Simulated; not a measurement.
{"formula": "La6Ge2SbSe3", "space_group": "C2/m", "property": "Mössbauer parameters", "of": {"nucleus": "121Sb"}, "method": {"name": "r²SCAN+rVV10", "program": "dft", "known_error": "In our tests its isomer shifts missed 16 measured ones by 0.5 mm/s on average, and its quadrupole couplings missed 83 measured ones of various elements, three of them Sb's, by 10% in the median."}, "notes": ["The parameters are for atoms at rest. Velocities are for the γ ray of 37.13 keV. The coupling is eQVzz, for the ground level's tabulated quadrupole moment Q of −543 mb (Stone, IAEA, INDC(NDS)-0833, 2021).", "The isomer shift is against InSb, from the density at the nucleus by a straight line that is fitted to the measured shifts of 16 sites. In our tests that line put InSb itself at +0.47 mm/s, and not at zero. How well it ranks similar crystals hasn't been tested.", "Spin–orbit coupling is left out, which can move the gradients at and beside Sb. In our tests it moved some heavy elements' by next to nothing, and Bi's in Bi₂Se₃ by over half."], "caution": "Some of these results are doubtful; see the notes after them.", "structure": {"cell": {"a": 19.178, "b": 4.417, "c": 8.815, "beta": 102.71}, "sites": [["La", "4i", 0.1696, 0, 0.578], ["La", "4i", 0.1699, 0, 0.0948], ["La", "4i", 0.4959, 0, 0.7415], ["Ge", "4i", 0.3334, 0, 0.6666], ["Sb", "2a", 0, 0, 0], ["Se", "2c", 0, 0, 0.5], ["Se", "4i", 0.3352, 0, 0.1665]], "relaxed_in": "r²SCAN+rVV10", "starting_structure": "a calculated one from the Alexandria database"}, "values": {"sites": {"Sb": {"isomer_shift_mm_per_s": 1.12, "quadrupole_coupling_mm_per_s": -1.04, "Vzz_1e21_V_per_m2": 2.37, "asymmetry": 0.62, "Vzz_axis": "at 56° to its shortest bond (to La)"}}}, "ground_state": {"method": "r²SCAN+rVV10", "program": "dft", "energy_above_hull_meV_per_atom": 17, "magnetic_order": "none"}, "notes_on_the_results": {"notes": ["At Sb, a coarser mesh of k-points changes the quadrupole coupling by 0.08 mm/s.", "By Löwdin's projections, Sb's valence shell holds 1.50 s and 3.87 p electrons, of which the p orbital along the axis of Vzz holds 1.30 electrons, and the two across it 1.28 each on average. These counts move charge from anions to cations, so they compare only between sites with like neighbours, and to about 0.03 electron. In our tests an imbalance of under 0.2 electron followed the gradient poorly. In a few test crystals an s electron was worth about −19 mm/s of shift, and a p electron +1."]}, "run_times": {"this_property": ["r²SCAN+rVV10 single point with electric field gradients, 2 runs (12 atoms): 25 s (288 k-points) and 40 s (600 k-points) on 16 vCPUs (AMD EPYC).", "r²SCAN+rVV10 single point (12 atoms, 288 k-points): 29 s on 16 vCPUs (AMD EPYC).", "Together these used 25 vCPU-minutes."]}}